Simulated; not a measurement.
{"formula": "PtIn6Ge2O9", "space_group": "Fm-3m", "property": "point defect", "of": {"defect": "Pt on In's site"}, "method": {"name": "HSE06 supercell at one k-point, with the atoms held where r²SCAN left them after a search in PBEsol, and corrected for its size", "program": "VASP 6.6.1, with our DFT code for the band gap and the permittivities, and pydefect 0.10.1 for the correction", "known_error": "This sort of defect wasn't checked systematically, but donors' levels deeper than 0.1 eV were 0.3 eV from measured ones on average, and anion vacancies' 0.5 eV; it binds localised holes less deeply than our study in r²SCAN, by up to 2 eV in the widest gaps."}, "notes": ["Where Pt has a partly filled d or f shell, its levels are less sure, since its structures and spins come from semilocal functionals, and a hybrid too can misplace such a shell.", "Only the nearest neighbours are listed, so longer bonds may be left out.", "In such a compound of Pt, HSE06's gap may be too wide as well as too narrow, and the levels' depths err with it.", "The remaining notes are on the crystal's structure and ground state.", "The gap of an oxide of Zn, Cd, In or tetravalent Sn in r²SCAN is often half the real one."], "caution": "Some of these results are doubtful; see the notes after them.", "values": {"host_band_gap_eV": 2.55, "stable_charges": null, "transition_levels": [{"charges": "+1/0", "above_valence_band_eV": null, "below_conduction_band_eV": null}, {"charges": "0/-2", "above_valence_band_eV": null, "below_conduction_band_eV": null}, {"charges": "-2/-3", "above_valence_band_eV": 1.92, "below_conduction_band_eV": 0.62}]}, "structure": {"cell": {"a": 10.1}, "sites": [["Pt", "4a", 0, 0, 0], ["In", "24e", 0.2615, 0, 0], ["Ge", "8c", 0.25, 0.25, 0.25], ["O", "4b", 0.5, 0.5, 0.5], ["O", "32f", 0.3504, 0.3504, 0.3504]], "relaxed_in": "r²SCAN", "starting_structure": "a measured one from the Crystallography Open Database"}, "ground_state": {"method": "r²SCAN", "program": "our DFT code", "energy_above_hull_meV_per_atom": 0, "magnetic_order": "none"}, "notes_on_the_results": {"notes": ["Charges from +3 to −3 were calculated, in a supercell of 72 atoms whose images lie 10.1 Å apart. There, at one mean-value k-point, away from Γ, VASP relaxed 28 defect structures with PBEsol, and then, with r²SCAN, the best at each charge that the defect held. A relaxation stops, often at its first step in the second functional, once it is predicted to gain under 4 meV more in the first or 8 meV in the second, and that gain is counted. One that runs out of steps may have up to 50 meV left. The size correction (after Kumagai and Oba) uses a static permittivity of 18.4.", "VASP then ran HSE06 on five of the defect's structures and on the perfect cell, with the atoms held. Those are the states that were stable in r²SCAN or might become so, with any other spin that lay lowest in PBEsol but that neither of the two could hold, and the hybrid hasn't tested any other charge. The valence-band top is the perfect cell's highest level, moved by r²SCAN's step from its k-point to the true top, and the gap of 2.5 eV is HSE06's by our DFT code. These values leave out spin–orbit coupling, which narrows the ground state's gap by 0.09 eV.", "The study in r²SCAN has these doubts. A separate search, for the crystal's doping limits, found this defect lower, with a formation energy at the valence-band top of 2.98 eV at a charge of +2. So which charges are stable isn't settled, nor is any level or energy that this undercuts. By this method a hole also traps itself in the perfect crystal, by perhaps 0.28 eV, so no more than the rest of its depth binds it to the defect. Whether a charge more positive than −1 is stable isn't known, since that turns on an energy that this method can't give. The hybrid ran only on its structures, so a level beside a charge of +2 isn't settled here either.", "As the Fermi level rises through the gap, the defect's charge seems to go from +1 to 0, then −2, then −3. (+1/0) isn't settled, and came out 1.16 eV above the valence-band top and 1.39 eV below the conduction-band bottom. (0/−2) isn't settled: at a charge of −1, a further hole may well be held like the one before it, but this method can't show by how much. Whatever that state's energy, the charges 0 and −2 cross 1.34 eV above the valence-band top and 1.21 eV below the conduction-band bottom. The charge of 0 may not be stable at all, since the state at a charge of −1 may lie lower. (−2/−3) lies 1.92 eV above the valence-band top and 0.62 eV below the conduction-band bottom.", "Counting from the valence-band top, the study from r²SCAN's energies, in the same gap, has (+1/0) at 1.13 eV; (0/−2) unsettled at 1.32 eV; (−2/−3) at 1.98 eV. That study's energy at a charge of −2 isn't plain r²SCAN's, whose self-interaction tends to spread a carrier. The trapped hole's energy is taken from its orbital, as calculated in the same structure without that carrier. Not all of that study's levels are settled.", "At a charge of +1, it has 5 O at 2.05 to 2.28 Å, where In had 5 O at 2.32 to 2.41 Å and 1 Pt at 2.64 Å (of which 1 Pt is now 2.90 Å away), and lies 0.3 Å off the site. At a charge of 0, with one unpaired electron and 72% of the atoms' spin on one Pt, it has 5 O at 2.22 to 2.25 Å and 1 Pt at 2.77 Å, where In had 5 O at 2.32 to 2.41 Å and 1 Pt at 2.64 Å. At a charge of −2, with one unpaired electron and 75% of the atoms' spin on one Pt, it has 2 O at 2.31 to 2.39 Å, 1 Pt at 2.52 Å and 1 In at 2.73 Å, where In had 5 O at 2.32 to 2.41 Å and 1 Pt at 2.64 Å (of which 3 O are now 3.05 to 3.20 Å away), and lies 0.9 Å off the site. At a charge of −3, it has 1 O at 2.29 Å, 1 Ge at 2.41 Å, 1 Pt at 2.57 Å and 2 In at 2.78 Å, where In had 5 O at 2.32 to 2.41 Å and 1 Pt at 2.64 Å (of which 4 O are now 2.87 to 3.57 Å away), and lies 1.2 Å off the site.", "With self-interaction taken out, the study in r²SCAN traps a hole 1.98 eV from the valence-band top, at a charge of −2. Methods can differ by half an eV or more on such a carrier, even on one structure."]}, "run_times": {"this_property": ["Our DFT code, r²SCAN single point (18 atoms, 4×4×4 k-mesh): 7 s on 4 vCPUs (AMD EPYC 9R45).", "Our DFT code, HSE06 single point with band energies (18 atoms, 4×4×4 k-mesh, bands at 1 k-point): 59 s on 16 vCPUs (AMD EPYC).", "Our DFT code, r²SCAN single point with band energies (18 atoms, 4×4×4 k-mesh, bands at 4 k-points): 13 s on 4 vCPUs (Intel Xeon Platinum 8259CL).", "Our DFT code, r²SCAN DFPT Γ-point phonons, permittivity and Born charges with their ground state (18 atoms, 4×4×4 k-mesh, further k-points of its own for the field's response): 40 s on 16 vCPUs (AMD EPYC).", "pydefect, finite-size charge corrections, 42 runs: 2 to 4 s each on 4 vCPUs, summing to 1.7 min.", "Its runs, timed or not, include those on the perfect crystal, and the semilocal search for the defect's structures."]}}